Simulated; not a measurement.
{"film": "amorphous In–Ga–Zn oxide (In:Ga:Zn = 2:3:1)", "defect": "an oxygen vacancy", "method": "Plane-wave PAW DFT in VASP 6.6.1, with the potentials In_d, Ga_d_GW, Zn, O and H, at 450 eV, in a periodic amorphous cell of about 72 metal atoms, made self-consistent at the one k-point (¼, ¼, ¼). Each run begins with a rough one in PBEsol, which in a charged cell gives a BRMIX warning, as it starts from neutral atoms. Every run is a single point at a structure that r²SCAN relaxed in our DFT code, in a cell that a learned potential had quenched. A defect's structure is a minimum from a search about one site. It needn't be the lowest there, nor its charge the stable one. The cell has one defect for about 100 O, and a uniform background cancels any charge. Its O are matched to the perfect film's by the least movement, which also names any vacant site, and a distance from the defect is from the nearest of that site and its H. r²SCAN and LAK are meta-GGAs, and HSE06 is a screened hybrid. A shift is a core electron's binding energy, as XPS sees it, less its element's mean in the perfect cell. An initial-state shift has no hole, and is that of the depth of r²SCAN's 1s level, for the metals too. A shift with the hole comes from the cost in total energy of taking an electron from one atom's O 1s, In 3d, Ga 2p or Zn 2p shell and out of the cell, while the valence electrons relax, without spin, and the atoms and the other core electrons are held. That cost less the 1s level's depth is set against its mean over eight O, or two atoms of that metal, drawn at random from the perfect cell, and the difference is added to the initial-state shift. A defect's cell is aligned with the perfect one on the levels of the half of the atoms that lie furthest from the defect. The atoms described are any hydroxyl's O, the nearest metal to any H on metal and, where electrons are trapped, the nearby metal or pair of metals whose spheres gain most s electrons in r²SCAN. Beside an H, those must also match the metals that hold the electrons in our DFT code. If that leaves no O or no metal, the most changed one is added, which is that within 4 Å whose 1s level the defect moves most, up or down. In, Ga and Zn count as bonded to O within 2.65, 2.35 and 2.5 Å, and to H within 2.45, 2.2 and 2.25, and H to O within 1.3.", "film's_making": "The film is modelled by 8 cubic, periodic and stoichiometric cells of 174 atoms, with no surface and no hydrogen of their own. A learned potential cooled each from a melt, at 10 K/ps from 1,900 to 700 K, at no pressure. r²SCAN relaxed the cells to zero pressure, though a cube keeps a shear stress of about 1 GPa, and aged them: it put a vacancy (neutral, and +2) or a proton at each O, or a hydride beside each metal atom, relaxed, undid that and relaxed again, and kept any form that was over 0.04 eV lower with no O–O or metal–metal bond. A wider search can still find lower ones. A sputtered or ALD film isn't made so, and its structure may differ.", "known_errors": "An initial-state shift can have the wrong sign beside a defect: in our first 450 or so defects, r²SCAN's hole added 0.4 to 1.0 eV at a hydroxyl, and took 0.3 to 1.0 eV from a metal with trapped electrons, 0.2 ± 0.1 from a hydride's metal and 0.1 ± 0.2 from an O beside a vacancy. Beside a charged defect that was alone, with no free carriers, the shifts would be roughly 0.2 eV higher for each positive charge and lower for each negative one, which can be 100% of them, and that isn't added. The few drawn atoms leave the zero of the shifts with a hole unsure by about 0.04 eV, or 8% of a shift of 0.5 eV. In five defects' cells, a cutoff of 600 eV or four k-points moved r²SCAN's shifts by at most 0.01 eV, or 2% of their mean size. Between gases, such shifts were within about 5% of those of PySCF with all electrons, though each metal had only two or three gases. No larger cell was tried, and no second code has repeated a film.", "lab_check": "Against hydroxyls' measured O 1s shifts in eight crystalline hydroxides and oxyhydroxides, r²SCAN's were 14% (0.16 eV) off on average, mostly too small, which passes our bar of 25%. LAK's and HSE06's were 12% off. In amorphous InGaZnO₄, ZnGa₂O₄ and ZnAl₂O₄, seven separations of O 1s from a metal's line, less the same in that metal's own oxide, were 92% (0.23 eV) off in r²SCAN, which misses that bar, though the sources themselves scatter by 0.1 to 0.3 eV. The shifts of metal–metal bonds in GaSe and InSe had the right sign and were 33% too small, but are too few for a test. No shift at a vacancy or a hydride was checked.", "series": "XPS shifts: oxygen vacancies in amorphous In–Ga–Zn oxide (In:Ga:Zn = 2:3:1)", "cell": {"name": "cell 7, site 160", "atoms_with_no_defect": "In24 Ga36 Zn12 O102", "side_Å": 12.98, "film's_density_g/cm³": 5.81}, "charge": "0", "metals_about_the_vacant_site_in_the_perfect_film": "In2GaZn", "atoms_within_4_Å_of_the_defect_or_described_below,_by_their_numbers_in_this_cell,_xyz_in_Å": "the vacant site: 0.00 0.00 0.00; Zn 60: -0.51 0.98 -1.20; Ga 39: 1.56 0.54 0.04; O 139: 1.71 -0.70 1.45; In 18: -0.03 -0.11 2.36; In 7: -1.43 -1.82 -1.25; O 128: -0.19 -0.60 -2.59; O 134: -2.39 0.28 -1.26; O 141: -1.93 0.52 1.88; O 82: -0.35 -2.82 0.40; O 94: 2.78 0.06 -1.29; O 157: 2.02 2.14 0.92; O 156: 0.04 2.90 -1.05; In 5: -3.49 0.01 0.53; In 16: 1.70 -2.78 1.38; Ga 42: 0.80 3.48 0.55; O 137: -3.01 -2.03 0.27; In 1: 1.89 -0.65 -3.05; O 158: -0.13 -2.17 3.04; O 122: -0.53 3.42 1.83; Zn 66: -2.39 2.84 1.45", "about_this_form": ["In r²SCAN this form's highest filled level lies 0.3 to 0.7 eV under the conduction edge. "], "atoms": [{"line": "O 1s of atom 134", "is": "the most changed O within 4 Å", "neighbours_(and_how_many_O_each_metal_has)": "Zn at 2.01 Å (3 O), In at 2.12 Å (5 O), In at 2.15 Å (6 O), In at 2.30 Å (6 O)", "from_the_defect_Å": 2.71, "in_the_perfect_film": "Zn at 2.03 Å (5 O), In at 2.11 Å (6 O), In at 2.12 Å (5 O), In at 2.34 Å (6 O)", "moved_from_there_Å": 0.11, "initial-state_shift_in_r²SCAN_eV": 0.41, "of_which_the_change_from_the_perfect_film_eV": 0.33, "shift_with_the_hole_eV": {"r²SCAN": 0.06, "LAK": 0.04, "HSE06": 0.06}}, {"line": "Ga 2p of atom 39", "is": "a metal with a share of the trapped electrons", "neighbours": "O at 1.86, 1.88 and 1.89 Å; nearest metal Zn at 2.45 Å", "from_the_defect_Å": 1.65, "in_the_perfect_film": "O at 1.82, 1.85, 1.85 and 1.89 Å; nearest metal In at 2.83 Å", "moved_from_there_Å": 0.38, "s_electrons_gained_in_r²SCAN": 0.1, "initial-state_shift_in_r²SCAN_eV": 0.01, "of_which_the_change_from_the_perfect_film_eV": -0.13, "shift_with_the_hole_eV": {"r²SCAN": -0.63, "LAK": -0.7, "HSE06": -0.67}}, {"line": "Zn 2p of atom 60", "is": "a metal with a share of the trapped electrons", "neighbours": "O at 2.00, 2.01 and 2.13 Å; nearest metal Ga at 2.45 Å", "from_the_defect_Å": 1.63, "in_the_perfect_film": "O at 1.95, 2.03, 2.04, 2.04 and 2.42 Å; nearest metal Ga at 2.78 Å", "moved_from_there_Å": 0.43, "s_electrons_gained_in_r²SCAN": 0.09, "initial-state_shift_in_r²SCAN_eV": 1.02, "of_which_the_change_from_the_perfect_film_eV": 0.81, "shift_with_the_hole_eV": {"r²SCAN": 0.2, "LAK": 0.12, "HSE06": 0.14}}], "other_atoms_within_4_Å": {"columns": "the atom (and its neighbours), its distance from the defect in Å, its initial-state shift in r²SCAN, and the change in that from the perfect film, in eV", "rows": ["O 139 (In2Ga) 2.35 0.19 0.20", "In 18 (4 O, was 5 O) 2.36 0.82 0.28", "In 7 (6 O) 2.62 0.74 0.06", "O 128 (In3Zn) 2.67 0.25 -0.02", "O 141 (In3Zn) 2.74 0.34 0.24", "O 82 (In4) 2.87 0.22 0.06", "O 94 (InGa2) 3.06 0.29 -0.28", "O 157 (InGa2) 3.08 -0.05 -0.22", "O 156 (Ga2Zn) 3.09 -0.08 -0.10", "In 5 (5 O) 3.54 0.05 0.09", "In 16 (6 O, was 5 O) 3.54 0.24 0.06", "Ga 42 (4 O) 3.62 -0.32 -0.05", "O 137 (In4) 3.64 0.13 0.07", "In 1 (5 O) 3.64 0.15 -0.04", "O 158 (In3Ga, was In2Ga) 3.74 0.56 0.20", "O 122 (Ga2Zn) 3.91 -0.13 0.08", "Zn 66 (5 O) 3.98 0.28 0.20"]}, "initial-state_shifts_in_r²SCAN_of_the_cell's_101_O": {"mean_change_from_the_perfect_film_of_the_11_within_4_Å_eV": 0.05, "greatest_eV": {"here": 0.81, "at_the_same_sites_in_the_perfect_film": 0.7}, "number_over_+0.8_eV": {"here": 1, "at_the_same_sites_in_the_perfect_film": 0}}, "mean_seconds_for_one_hole_on_16_vCPUs,_with_the_last_two_starting_from_r²SCAN's_orbitals": {"the start in PBEsol": 275, "r²SCAN": 451, "LAK": 587, "HSE06": 2977}, "run_times": ["r²SCAN ground state, with core levels and field gradients, in VASP, 2 runs (173 to 174 atoms): 573 to 748 s each on 16 vCPUs (AMD EPYC, Intel Xeon).", "single points with a core hole in r²SCAN, then LAK, then HSE06, in VASP, 3 runs (173 atoms): 3,517 to 5,231 s each on 16 vCPUs (AMD EPYC).", "LAK ground state, with core levels and field gradients, in VASP (173 atoms): 644 s on 16 vCPUs (Intel Xeon).", "HSE06 ground state, with core levels and field gradients, in VASP (173 atoms): 3,529 s on 16 vCPUs (AMD EPYC)."]}